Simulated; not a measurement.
{"formula": "La5Pd5Zn2", "space_group": "C2/m", "property": "plasma frequency and Fermi velocity", "method": {"name": "r²SCAN", "program": "The DFT code and BoltzTraP2 26.3.1", "known_error": "In our tests on 28 metals, its plasma frequencies missed the measured ones by 13% in the median and were mostly too high, most of all in the magnets Fe and FeSn, at 1.7 and 2.6 times the measured."}, "notes": ["BoltzTraP2 interpolated the bands from 1440 irreducible k-points. The sums over the Fermi surface are at 300 K, without spin–orbit coupling. The plasma frequency is Drude's, unscreened. All electrons are taken to have one mean free path λ, which isn't calculated. Correlations that make electrons heavier are left out."], "structure": {"cell": {"a": 15.587, "b": 4.085, "c": 11.442, "beta": 127.25}, "sites": [["La", "2a", 0, 0, 0], ["La", "4i", 0.0987, 0, 0.4211], ["La", "4i", 0.1929, 0, 0.8251], ["Pd", "2d", 0, 0.5, 0.5], ["Pd", "4i", 0.271, 0, 0.3325], ["Pd", "4i", 0.4408, 0, 0.1446], ["Zn", "4i", 0.351, 0, 0.7383]], "relaxed_in": "r²SCAN", "starting_structure": "a calculated one from the Alexandria database"}, "values": {"plasma_frequency_eV": 2.76, "rms_fermi_velocity_1e5_m_per_s": 3.52, "resistivity_times_mean_free_path_1e-16_ohm_m2": 24.2, "lowest_plasma_frequency_eV": 2.13, "highest_plasma_frequency_eV": 3.27, "resistivity_times_mean_free_path_along_best_axis_1e-16_ohm_m2": 18.0, "resistivity_times_mean_free_path_along_worst_axis_1e-16_ohm_m2": 38.5}, "ground_state": {"method": "r²SCAN", "program": "dft", "energy_above_hull_meV_per_atom": 60, "magnetic_order": "none"}, "notes_on_the_results": {"notes": ["The plasma frequency is 3.27 eV along b, 2.77 at 3° from a and 2.13 at 3° from the normal to the ab plane, with a root mean square of 2.76. On their own k-mesh, these sums have 0.57 states per eV and atom at the Fermi level.", "The resistivity times λ is 18.0 × 10⁻¹⁶ Ω m² along b, 23.6 at 7° from a and 38.5 at 7° from the normal to the ab plane, with a harmonic mean of 24.2."]}, "run_times": {"this_property": ["r²SCAN single point with band energies, 8 runs (12 atoms, 180 k-points): from 13 s (bands at 88 k-points) to 42 s (bands at 320 k-points) on 16 vCPUs (AMD EPYC), summing to 4.2 min.", "BoltzTraP2, band interpolation and Boltzmann transport, 4 runs (12 atoms, 8 bands): from 4 s (88 irreducible k-points) to 10 s (1,440 irreducible k-points) on 4 vCPUs (AMD EPYC), summing to 23 s.", "Together these used 68 vCPU-minutes."]}}